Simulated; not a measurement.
{"formula": "CdCoCl4", "space_group": "C2/m", "property": "magnetic ground state among collinear orders", "method": {"name": "r²SCAN+U+rVV10 (U = 2.3 eV on Co)", "program": "dft", "known_error": "On oxides and halides with a U in our tests, it told rightly whether a magnet has a net moment or is an antiferromagnet in 158 of 184, missed measured ordered moments by 0.3 μB on average, and gave an order to 10 of 11 that really have none. Its competing phases and elements may have used any of our builds. Put on one zero, their energies agreed within 0.13 meV per atom in nine of ten, but about one magnetic run in fifty ended in another state."}, "notes": ["The moments are spins alone, and a site's is that within a sphere whose radius is about 0.4 of its atom's shortest bond.", "A label such as Cl1 counts that element's sites, in the structure's order.", "In our tests on five chlorides and bromides, the gap in r²SCAN with a U was up to 1.5 eV too narrow."], "caution": "Some of these results are doubtful; see the notes after them.", "structure": {"cell": {"a": 13.16, "b": 3.682, "c": 6.455, "beta": 118.89}, "sites": [["Cd", "2a", 0, 0, 0], ["Co", "2d", 0, 0.5, 0.5], ["Cl", "4i", 0.1176, 0, 0.7665], ["Cl", "4i", 0.3788, 0, 0.6934]], "relaxed_in": "r²SCAN+U+rVV10 (U = 2.3 eV on Co)", "starting_structure": "a calculated one from the Alexandria database"}, "values": {"magnetic_order": "antiferromagnetic", "kind_of_order_is_decided_in_this_method": true, "net_moment_μB_per_formula_unit": 0.0, "site_moments_μB": {"Co": [2.69, -2.69], "Cl1": [0.07, -0.07], "Cl2": [0.03, -0.03]}, "list_of_orders": [{"order": "the ground state's order (spins opposed in none of the Co–Co pairs at 3.68 Å, all at 6.46 Å, none at 6.83 Å and all at 6.88 Å)", "energy_meV_per_magnetic_atom": -1.1}, {"order": "spins opposed in none of the Co–Co pairs at 3.68 Å, none at 6.46 Å, all at 6.83 Å and all at 6.88 Å", "energy_meV_per_magnetic_atom": -0.7}, {"order": "spins opposed in none of the Co–Co pairs at 3.68 Å, all at 6.46 Å, all at 6.83 Å and none at 6.88 Å", "energy_meV_per_magnetic_atom": -0.6}, {"order": "parallel spins", "energy_meV_per_magnetic_atom": 0}, {"order": "spins opposed in all of the Co–Co pairs at 3.68 Å, none at 6.46 Å, half at 6.83 Å and half at 6.88 Å", "energy_meV_per_magnetic_atom": 1.7}]}, "ground_state": {"method": "r²SCAN+U+rVV10", "program": "dft", "energy_above_hull_meV_per_atom": 16}, "notes_on_the_results": {"notes": ["By their coarse meshes of k-points, the list's energies can be several meV off.", "Spins are parallel out to 3.68 Å, and opposed in all of the Co–Co pairs at 6.46 Å and in none at 6.83 Å. The spins form alternating (001) layers, 5.7 Å apart.", "This is the lowest state found from 12 collinear starts. The list's distances and energies, per Co, are from rougher runs with fewer k-points, on the structure relaxed from parallel spins. With the full k-points, and relaxed only where that promised a gain, this state lies 1.1 meV per Co below parallel spins. Relaxing this order promised next to no gain, so its structure is the one to which the parallel start relaxed. The list leaves out further states, from +0.2 up.", "The electrons with a U may settle in several states, and this is the lowest that a search found in this cell."]}}